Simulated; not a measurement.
{"formula": "Y4AuTe2Se", "space_group": "P2/m", "property": "orbital make-up of the electronic states", "method": {"name": "r²SCAN+rVV10, with Löwdin's projections of the states", "program": "our DFT code", "known_error": "In our tests on 61 crystals, our DFT code and VASP agreed within 0.05 eV on a centre and 1 point on a share nine times in ten, but another choice of orbitals often changes a share by 10 to 60% of itself, and typically moves a centre by 0.1 eV, or by 0.3 for an early metal's d and 0.7 for a metal's p."}, "notes": ["Our DFT code projects the states on free atoms' orbitals, made orthogonal by Löwdin's method, and our own script averages over energy, so counts and shares are approximate.", "A shell's centre is the mean energy of the middle 80% of its filled states, over all its element's atoms, and its marks are the means around their 10% and 90% points. Its count includes its share of the bonds, so a formally empty shell has one too.", "Energies are from the Fermi level, and states are counted down to −12 eV, or −17 for Y 4d, Te 5s, Te 5p and Se 4p. A shell may have gaps between its marks, so its centre is a mean and needn't be a level. Weight in a distant band can pull a mark far out, and the centre too.", "Densities of states are of both spins, and are converged to about 5%, except beside narrow peaks and in dips. Those at the Fermi level are averaged over about 0.1 eV, so beside a steep edge they take in its tail.", "The rest of the states lies in shells that aren't named, such as most elements' outer s, or in no orbital, as between the atoms. Most metals' empty p shells aren't projected on, so their neighbours' counts and shares take in part of that weight.", "The d shell of Y is wide enough to take in part of the neighbours' states, so its weight in the filled states and at the Fermi level can be too high.", "These states are calculated without spin–orbit coupling, which would split Au 5d, Se 4p and Te 5p."], "values": {"filled_shells": {"Y 4d": {"electrons_per_atom": 2.2, "centre_eV": -2.85, "lower_mark_eV": null, "upper_mark_eV": -0.2}, "Au 5d": {"electrons_per_atom": 9.5, "centre_eV": -5.28, "lower_mark_eV": -5.6, "upper_mark_eV": -4.7}, "Te 5s": {"electrons_per_atom": 1.6, "centre_eV": -12.42, "lower_mark_eV": -12.7, "upper_mark_eV": -11.8}, "Te 5p": {"electrons_per_atom": 4.6, "centre_eV": -4.02, "lower_mark_eV": -5.5, "upper_mark_eV": -3.0}, "Se 4p": {"electrons_per_atom": 4.6, "centre_eV": -4.79, "lower_mark_eV": -5.8, "upper_mark_eV": -3.7}}, "states_at_the_fermi_level_per_eV_per_atom": 0.56, "mean_states_per_eV_per_atom_in_ranges_from_the_fermi_level": {"−1.5 to 0 eV": 0.42, "−0.3 to 0 eV": 0.61, "0 to 0.3 eV": 0.45, "0 to 1.5 eV": 0.49}, "shares_at_the_fermi_level_percent": {"Y 4d": 76, "Te 5p": 5, "Au 5d": 1, "Se 4p": 1, "the rest": 16}, "states_at_the_fermi_level_per_eV_per_atom_of_its_element": {"Y 4d": 0.86, "Au 5d": 0.066, "Te 5s": 0.005, "Te 5p": 0.12, "Se 4p": 0.049}}, "structure": {"cell": {"a": 7.434, "b": 4.125, "c": 7.438, "beta": 108.35}, "sites": [["Y", "2m", 0.2532, 0, 0.7747], ["Y", "2n", 0.2342, 0.5, 0.2232], ["Au", "1a", 0, 0, 0], ["Te", "1f", 0, 0.5, 0.5], ["Te", "1g", 0.5, 0, 0.5], ["Se", "1e", 0.5, 0.5, 0]], "relaxed_in": "r²SCAN+rVV10", "starting_structure": "a calculated one from the Alexandria database"}, "ground_state": {"method": "r²SCAN+rVV10", "program": "our DFT code", "energy_above_hull_meV_per_atom": 23, "magnetic_order": "none"}, "notes_on_the_results": {"notes": ["Part of Y 4d lies far down, among the s bands, which pull its lower mark down to −7.7 eV, so that isn't given as a value.", "Within 1.5 eV of the Fermi level the density of states, per eV and atom and averaged over about 0.1 eV, is highest (0.79) at −0.65 eV. It stays above half of that from −0.88 to +0.18 eV. Unaveraged, it is under 0.002, as in a gap or a very light band, from about −2.37 to −1.42 eV."]}, "run_times": {"this_property": ["Our DFT code, r²SCAN+rVV10 single point with density of states (8 atoms, 225 k-points, 1,600-point k-mesh for the density of states): 34 s on 16 vCPUs (AMD EPYC)."]}}